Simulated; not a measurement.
{"title": "A matched pair for the selective deposition of Mo: MoCl₅, with aniline as the inhibitor, on Mo(110) and on Si₃N₄", "precursor": "MoCl₅ [molybdenum pentachloride]", "inhibitor": "aniline", "co-reactant": "H₂ [hydrogen]", "series": ["Selective deposition: each precursor, after aniline, on two surfaces. The first is bare Mo(110), and the second is amorphous Si₃N₄ with 4.3 NH₂ and 4.3 NH per nm²", "Selective deposition: MoCl₅ [molybdenum pentachloride], after each inhibitor, on two surfaces. The first is bare Mo(110), and the second is amorphous Si₃N₄ with 4.3 NH₂ and 4.3 NH per nm²", "Selective deposition: MoCl₅ [molybdenum pentachloride], after aniline, on two surfaces. The first is bare Mo(110), and the second is each member in turn"], "method": "Plane-wave PAW DFT, on periodic slabs. Learned potentials quenched any glass and proposed the poses and paths, and r²SCAN+rVV10 refined the lowest, so it gives the structures, bond lengths and charges. The other functionals' energies are single points on those structures, with hybrids only where the slab has a gap. A lower pose or path may exist, and only a few sorts of first reaction were searched. On a layer those were up to three sorts at what is left of the surface, and one attack on the inhibitor.", "known_errors": "Such calculations failed our test of whether they predict a measured selectivity. A kinetic rule, which we fixed beforehand, turned their energies into a call of growth on one surface, on the other, or with no selectivity. It was right for 22 of 50 published cases (44%), where always saying “no selectivity” is right for 25. Of the 25 selective cases it got 6 and had 3 backwards, and it called 9 of the other 25 selective. Where all the functionals agreed it was right for 19 of 38. On 24 further cases it got 11, as does that same guess. This tests the slabs, the energies and that rule together, and says nothing of any one energy's accuracy. The simpler comparisons of rates that are given here weren't tested themselves, and neither they nor the methods' agreement should be read as a forecast of whether or where a film grows. Each surface is one small, ideal patch, which is taken to stay as it is. A rate is that of the most reactive site that was found, however scarce, so a face with few such sites can seem as reactive as one with many. Steps, grain boundaries, dirt, later reactions, the precursor's decomposition in the gas and the growth of nuclei are left out, so a ratio of first steps' rates isn't a film's selectivity. This method's transition states missed our check against measurements: r²SCAN+rVV10 put 18 of 19, mostly of small molecules on silicon and metals, lower against the gas than experiments do, and was off by 0.38 eV on average (76% of their mean size, or 3.7 decades in a rate at 250 °C), and rev-vdW-DF2 by 0.30 eV (59%). A second check judged r²SCAN+rVV10's mean errors by pass marks that we fixed beforehand. Its measurements are mostly of small molecules, and its desorptions mostly of weakly bound ones, near 200 K. The 55 free-energy barriers to desorption from metals were 22% off, mostly too high, which passes, but is no better than guessing one value for all (rev-vdW-DF2 was 30% off, mostly too low, and misses). Without Au and Ag r²SCAN+rVV10's error is 32%, which would miss. The 31 on bare oxides and graphite were 18% off, which passes (rev-vdW-DF2 was 29% off, and misses). The 20 prefactors of desorption were 1.5 decades off, mostly too high, which only just passes, but is no better than guessing one value for all. The 16 free-energy barriers to a first reaction on metals were 26% off, mostly too low, which misses (rev-vdW-DF2 was 26% off, mostly too low, and misses). The 14 free-energy barriers to a layer's decomposition on metals were 51% off, mostly too high, which misses, and is no better than guessing one value for all (rev-vdW-DF2 was 50% off, and misses). The worst was four times too high, in a perfect layer that left its fragments no free site, and 3 more layers gave no value. The 10 chances that a precursor reacts at a collision were 4.2 decades off, too high in 8, which misses, and is no better than guessing one value for all (rev-vdW-DF2 was 4.0 decades off, too high in 8, and misses). About half of those references are our estimates from the dose that saturates a face, whereas the calculation is for its best site. The 12 chances that H₂ or CH₄ reacts at a collision with a metal were 1.6 decades off, too high in 12, which passes (rev-vdW-DF2 was 1.0 decades off, too high in 10, and passes). The 43 full layers' densities were 27% off, which misses. On metals the outcome was right for 42 of 43 molecules that react on heating, and 18 of 27 that leave whole, which misses. Another 5 of its slowest cases hadn't ended. No rate was checked for a precursor of Mo, Ru or Hf, on a native oxide, or for any precursor on a layer. The Si₃N₄ slab isn't in its lowest form. The values here count from the slab as it was prepared, unless they say otherwise.", "definitions": "Energies are electronic ones, in eV, with no zero-point term. A binding energy, a top and a reaction energy count from the surface and the molecule apart, and are negative where they lie lower. A reaction's top is its highest saddle, or what stands in for one, and its products may lie higher still. Its barrier is that top above the whole molecule's bound state, as it's given. No barrier was searched between that state and the gas or a path's start, so the desorption barrier is taken as the binding's size. A reaction's values are those of the site where its path was followed, and its product may lie lower at another. A table of the fastest reaction's rates takes each method's own fastest at each temperature. But on a layer each reaction's way in from the gas was followed too, and gives the top where it's the harder step. A layer's loss counts from the intact layer, with any co-reactant apart. It's that of one of the better-held molecules, so a weaker one may go sooner, and the last ones later. A method that has no value for it is given r²SCAN+rVV10's in the fates. Those and the uptakes are a freshly dosed layer's, before any co-reactant. A star marks what is bound to the surface, and ·H a molecule or ligand that has taken up a hydrogen.", "rates": {"about": "Rates are by transition-state theory, from each named method's energies on r²SCAN+rVV10's structures, with a value for each temperature. The spread is the range of the methods' logarithms. rev-vdW-DF2 and optB88-vdW are close kin, so their agreement shows little. Gases are ideal, with their translation, rigid rotation, symmetry number and spin. Calculated vibrations are r²SCAN+rVV10's harmonic ones, of the whole molecule and of the surface's light atoms that it engages. A small imaginary one counts as real, and any under 50 cm⁻¹ is raised to that. Vibrations from the clean face are r²SCAN+rVV10's harmonic ones for the same sort of state without the inhibitor, so they leave out any entropy that crowding takes. Estimated vibrations come from a rule of ours, which turns a gas's rigid motions into soft vibrations and is fitted to calculated ones, so their prefactors are only typical ones. On 919 calculated states, most of them outside that fit, it misses the free energy's thermal part by 12% on average (about 13-fold in a rate at 280 °C), and by far more with bulky ligands, so it's shifted to match a like calculated state where there is one. Every site is taken to cover 0.2 nm², to match the calculated one, to ignore its neighbours and to trap each molecule that strikes it while it's empty. Desorption follows from that by detailed balance. “At once” marks a constant over kT/h, about 10¹³ s⁻¹, where this theory fails and no spread is given. A reaction's rate is how fast an unreacted site is converted for good, if that were its only reaction. A product can fall back until its by-product leaves, or until a further step uses it up, which is assumed to take a second. Only the time that a site spends unreacted is counted, so a rate can exceed that step's. A reaction with no barrier, whose product lies below the bound molecule, is taken straight from the gas, with no wait as that molecule, so its rate is an upper limit. A layer's group that leaves as a molecule counts as lost only once it's in the gas. An H atom that splits off an arriving molecule on a metal is assumed not to return. The rate includes the wait for a molecule, so it can't exceed the collisions, and methods that all reach that limit may still differ on the barrier. Tunnelling, other conformers and a weakly bound molecule's free gliding are left out, so the spread isn't the whole error. These are single steps on an ideal face, and not rates of growth.", "celsius": [250, 400, 550], "pressures_Pa": {"inhibitor": 100, "co-reactant": 100}}, "surfaces": {"Mo(110)": {"is": "bare Mo(110)", "work_function_eV": {"r²SCAN+rVV10": 4.74}}, "Si₃N₄": {"is": "amorphous Si₃N₄ with 4.3 NH₂ and 4.3 NH per nm²", "note": "This is one patch of 1.2 nm² of one glass, whose sites differ from each other and from other patches'. Its top has tetrahedra that share an edge, which may be unusually reactive.", "slab's_band_edges_from_the_vacuum_eV": {"r²SCAN+rVV10": {"highest_filled": -4.53, "lowest_empty": -0.76}, "HSE06-D3(BJ)": {"highest_filled": -5.15, "lowest_empty": -0.75}}}}, "precursor_on_the_clean_surfaces": {"Mo(110)": {"cell": "1.12 nm², 64 atoms before the gas, 3×3 k-points and 510 eV", "doubts": ["Some of these results are doubtful; see the notes after them."], "whole_molecule": {"held_by": "4 bonds between its Mo and the face's Mo and 8 bonds between its Cl and the face's Mo", "shortest_distances_Å": {"its Mo to the face's Mo": 2.58, "its Cl to the face's Mo": 2.41}, "its_most_stretched_bond": "Mo–Cl, by 16%", "bader_charge_of_the_bound_molecule_e": -1.8, "binding_energy_eV": {"r²SCAN+rVV10": -6.78, "rev-vdW-DF2": -6.31, "optB88-vdW": -6.23, "spread": "0.55 eV (8%)"}, "vibrations": "calculated", "desorption": {"log10_prefactor_per_second_at_400_C": 17.4, "log10_rate_constant_per_second": {"r²SCAN+rVV10": [-46.6, -32.3, -23.3], "rev-vdW-DF2": [-42.0, -28.8, -20.4], "optB88-vdW": [-41.3, -28.2, -19.9], "spread": [5.3, 4.1, 3.4]}}}, "fastest_reaction_by_r²SCAN+rVV10_at_400_C": {"equation": "MoCl₅ → MoCl₄* + Cl*", "doubts": ["Some of these results are doubtful; see the notes after them."], "sort": "scission of its Mo–Cl bond", "bader_charge_of_the_gas's_atoms_at_its_end_e": -2.19, "reaction_energy_eV": {"r²SCAN+rVV10": -7.56, "rev-vdW-DF2": -6.98, "optB88-vdW": -6.85, "spread": "0.71 eV (9%)"}, "vibrations": "calculated", "notes_on_the_results": {"doubts": ["No barrier was found on the path to its product, so its rate is an upper limit."]}}, "notes_on_the_results": {"doubts": ["The search for poses also met a reacted state (MoCl₅ → MoCl₃* + Cl* + Cl*) at about -7.7 eV in r²SCAN+rVV10, below the bound molecule and every product on the surface that is given. No path to it is given, so the molecule may be held more firmly than these values and rates suggest."]}}, "Si₃N₄": {"cell": "1.16 nm², 105 atoms before the gas, 1×1 k-points and 510 eV", "doubts": ["Some of these results are doubtful; see the notes after them."], "whole_molecule": {"held_by": "1 bond between its Mo and the face's N and 2 hydrogen bonds between its Cl and the face's H", "shortest_distances_Å": {"its Mo to the face's N": 1.88, "its Cl to the face's H": 2.08}, "its_most_stretched_bond": "Mo–Cl, by 10%", "bader_charge_of_the_bound_molecule_e": -0.68, "binding_energy_eV": {"r²SCAN+rVV10": -2.49, "rev-vdW-DF2": -2.27, "optB88-vdW": -2.47, "HSE06-D3(BJ)": -2.83, "spread": "0.56 eV (22%)"}, "vibrations": "calculated", "desorption": {"log10_prefactor_per_second_at_400_C": 18.3, "log10_rate_constant_per_second": {"r²SCAN+rVV10": [-4.3, 0.8, 3.9], "rev-vdW-DF2": [2.4, 5.2], "optB88-vdW": [-4.1, 0.9, 4.1], "HSE06-D3(BJ)": [-7.5, -1.8, 1.9]}}}, "fastest_reaction_by_r²SCAN+rVV10_at_400_C": {"equation": "N–H* + MoCl₅ → N–MoCl₄* + HCl", "sort": "exchange of its Cl with the face's N–H", "lengths_at_its_top_Å": {"N–H, parting": 3.25, "Mo–Cl, parting": 3.53, "Mo–N, forming": 1.92}, "vibrations": "calculated", "log10_prefactor_per_second_at_400_C": 12.4, "notes_on_the_results": {"doubts": ["At its path's end the HCl has given its proton to another atom, so its desorption energy includes its forming again."]}}, "other_reactions": [{"equation": "MoCl₅ → MoCl₅*, with new covalent bonds", "r²SCAN+rVV10": {"reaction_energy_eV": -1.59}, "notes_on_the_results": {"doubts": ["At 400 °C its product mostly falls back."]}}], "notes_on_the_results": {"doubts": ["One of the face's protons moved to, or well towards, another atom under the bound molecule. The binding includes that, and no barrier to it was searched for."]}}}, "inhibitor_on_the_clean_surfaces": {"Mo(110)": {"cell": "1.12 nm², 64 atoms before the gas, 3×3 k-points and 510 eV", "whole_molecule": {"held_by": "10 bonds between its C and the face's Mo and 1 bond between its N and the face's Mo", "shortest_distances_Å": {"its N to the face's Mo": 2.3}, "its_most_stretched_bond": "C–C, by 5%", "bader_charge_of_the_bound_molecule_e": -0.97, "binding_energy_eV": {"r²SCAN+rVV10": -3.47, "rev-vdW-DF2": -3.16, "optB88-vdW": -2.94, "spread": "0.53 eV (15%)"}, "vibrations": "calculated", "desorption": {"log10_prefactor_per_second_at_400_C": 18.8, "log10_rate_constant_per_second": {"r²SCAN+rVV10": [-14.3, -6.9], "rev-vdW-DF2": [-11.3, -4.6, -0.3], "optB88-vdW": [-9.2, -2.9, 1.0]}}}, "fastest_reaction_by_r²SCAN+rVV10_at_400_C": {"equation": "aniline → NHPh* + H*, by N–H scission", "doubts": ["Some of these results are doubtful; see the notes after them."], "sort": "scission of its N–H bond", "bader_charge_of_the_gas's_atoms_at_its_end_e": -1.69, "barrier_eV": {"r²SCAN+rVV10": 0.92, "rev-vdW-DF2": 0.9, "optB88-vdW": 0.92, "spread": "0.02 eV (2%)"}, "top_eV": {"r²SCAN+rVV10": -2.55, "rev-vdW-DF2": -2.26, "optB88-vdW": -2.02, "spread": "0.53 eV (21%)"}, "vibrations": "calculated", "log10_prefactor_per_second_at_400_C": 13.5, "notes_on_the_results": {"doubts": ["By r²SCAN+rVV10 at 400 °C its H could return within a second, so its rate holds only if that H is carried off.", "Its reaction energy is that of a lower form of the product, to which no way was calculated."]}}, "log10_rate_of_the_fastest_reaction_per_site_per_second": {"r²SCAN+rVV10": [5.3, 5.3, 5.3], "rev-vdW-DF2": [5.3, 5.3, 5.3], "optB88-vdW": [5.3, 5.3, 5.3], "spread": [0.0, 0.0, 0.0]}, "other_reactions": [{"equation": "aniline → C₆H₆N* + H*, by C–H scission"}]}, "Si₃N₄": {"cell": "1.16 nm², 105 atoms before the gas, 1×1 k-points and 510 eV", "whole_molecule": {"held_by": "1 hydrogen bond between its H and the face's N", "shortest_distances_Å": {"its H to the face's N": 2.11}, "bader_charge_of_the_bound_molecule_e": -0.02, "binding_energy_eV": {"r²SCAN+rVV10": -0.89, "rev-vdW-DF2": -0.82, "optB88-vdW": -0.97, "HSE06-D3(BJ)": -0.98, "ωB97M-V": -0.91, "spread": "0.16 eV (18%)"}, "vibrations": "calculated", "desorption": {"log10_prefactor_per_second_at_400_C": 16.9, "log10_rate_constant_per_second": {"r²SCAN+rVV10": [9.6, 11.3, 12.3], "rev-vdW-DF2": [10.3, 11.8, 12.7], "optB88-vdW": [8.8, 10.6, 11.7], "HSE06-D3(BJ)": [8.8, 10.6, 11.7], "ωB97M-V": [9.4, 11.1, 12.2], "spread": [1.2, 1.0]}}}, "fastest_reaction_by_r²SCAN+rVV10_at_400_C": {"equation": "NH₂* + aniline → NHPh* + NH₃", "sort": "condensation of its N–H with the face's N–H group", "lengths_at_its_top_Å": {"N–H, parting": 1.7, "H–N, forming": 1.06, "Si–N, forming": 2.51}, "barrier_eV": {"r²SCAN+rVV10": 1.85, "rev-vdW-DF2": 1.72, "optB88-vdW": 1.77, "HSE06-D3(BJ)": 1.83, "ωB97M-V": 1.95, "spread": "0.23 eV (12%)"}, "top_eV": {"r²SCAN+rVV10": 0.96, "rev-vdW-DF2": 0.9, "optB88-vdW": 0.8, "HSE06-D3(BJ)": 0.85, "ωB97M-V": 1.05, "spread": "0.25 eV (26%)"}, "reaction_energy_with_the_by_product_in_the_gas_eV": {"r²SCAN+rVV10": -0.27, "rev-vdW-DF2": -0.25, "optB88-vdW": -0.33, "HSE06-D3(BJ)": -0.35, "ωB97M-V": -0.32, "spread": "0.10 eV (37%)"}, "desorption_barrier_of_the_by_product_eV": {"r²SCAN+rVV10": 0.51, "rev-vdW-DF2": 0.48, "optB88-vdW": 0.54, "HSE06-D3(BJ)": 0.51, "ωB97M-V": 0.5, "spread": "0.06 eV (12%)"}, "vibrations": "calculated and estimated", "log10_prefactor_per_second_at_400_C": 11.5}, "log10_rate_of_the_fastest_reaction_per_site_per_second": {"r²SCAN+rVV10": [-6.9, -7.8, -6.4], "rev-vdW-DF2": [-7.6, -7.4, -6.1], "optB88-vdW": [-6.1, -6.6, -5.4], "HSE06-D3(BJ)": [-6.0, -7.0, -5.8], "ωB97M-V": [-7.6, -7.8, -7.0], "spread": [1.2]}, "other_reactions": [{"equation": "aniline → NHPh* + H*, by N–H scission, opening one of the face's Si–N bonds", "notes_on_the_results": {"doubts": ["At 400 °C its product mostly falls back."]}}]}}, "inhibitor_layers": {"Mo(110)": {"form": "a layer of C₆H₆N from aniline, held by N–Mo and C–Mo bonds (aniline → C₆H₆N* + ½ H₂)", "molecules_in_the_cell": 4, "molecules_per_nm2": 2.6, "height_Å": 2.8, "bonds_to_the_face": {"N–Mo": {"mean_Å": 2.29}, "C–Mo": {"for_each_molecule": 9.5, "mean_Å": 2.43}}, "share_of_the_face_hidden_from_above": 0.93, "widest_opening_from_above_Å": 1.1, "widest_opening_with_one_missing_Å": 4.7, "energy_of_adding_the_first_eV": {"r²SCAN+rVV10": -3.3, "rev-vdW-DF2": -3.06, "optB88-vdW": -2.84, "spread": "0.46 eV (14%)"}, "loss_by_H₂": {"equation": "C₆H₆N* + H₂ → aniline + H*", "doubts": ["Some of these results are doubtful; see the notes after them."], "top_eV": {"r²SCAN+rVV10": 1.12, "rev-vdW-DF2": 1.14, "optB88-vdW": 1.23, "spread": "0.11 eV (10%)"}, "note": "In r²SCAN+rVV10 its top is crossed far faster than this, and the rate is set by the escape of what leaves.", "reaction_energy_with_the_by_product_adsorbed_eV": {"r²SCAN+rVV10": -0.27, "rev-vdW-DF2": -0.11, "optB88-vdW": -0.04, "spread": "0.23 eV (85%)"}, "reaction_energy_with_the_by_product_in_the_gas_eV": {"r²SCAN+rVV10": 2.42, "optB88-vdW": 2.02}, "the_same_with_the_product_settled_to_a_lower_form_which_the_rates_do_not_use_eV": {"r²SCAN+rVV10": 2.03, "rev-vdW-DF2": 1.83, "optB88-vdW": 1.66, "spread": "0.37 eV (18%)"}, "vibrations": "calculated", "notes_on_the_results": {"doubts": ["A stretch of its way has no located saddle, and a higher one may lie there.", "One of its bonds parts where no saddle was located, so its saddle is that of another stage.", "The layer is crowded, in that its weakest molecule gains 0.5 eV less than a lone one in r²SCAN+rVV10. Any one molecule's loss can relieve that, so a fast loss may only thin the layer."]}}}, "Si₃N₄": {"no_layer": "No layer was built, since by r²SCAN+rVV10 the whole molecule leaves within a second even at 100 °C, and no reaction that was found would leave a lasting product within an hour at 1 kPa and up to 400 °C."}}, "precursor_on_a_full_layer": {"Mo(110)": {"cell": "1.54 nm², with 140 atoms in the slab and its layer, 2×2 k-points and a cutoff of 510 eV", "doubts": ["Some of these results are doubtful; see the notes after them."], "whole_molecule": {"held_by": "the charge that it has traded with the surface, with hydrogen bonding of its Cl to an inhibitor's H", "shortest_distances_Å": {"its Cl to an inhibitor's H": 2.27}, "height_of_its_Mo_above_the_undisturbed_layer's_highest_heavy_atom_Å": 3.3, "bader_charge_of_the_bound_molecule_e": -0.88, "binding_energy_eV": {"r²SCAN+rVV10": -2.32, "rev-vdW-DF2": -1.84, "optB88-vdW": -2.09, "spread": "0.48 eV (21%)"}, "vibrations": "estimated", "desorption": {"log10_prefactor_per_second_at_400_C": 16.8, "log10_rate_constant_per_second": {"r²SCAN+rVV10": [-4.1, 0.6, 3.5], "rev-vdW-DF2": [0.5, 4.1, 6.4], "optB88-vdW": [-2.0, 2.3, 4.9], "spread": [4.6, 3.5, 2.9]}}}, "fastest_reaction_by_r²SCAN+rVV10_at_400_C": {"equation": "[C₆H₅N]H* + MoCl₅ → [C₆H₅N]MoCl₄* + HCl, where the inhibitor's group is in square brackets", "sort": "an attack at the inhibitor's own N–H", "lengths_at_its_top_Å": {"N–H, parting": 1.53, "H–Cl, forming": 1.43, "Mo–N, forming": 1.88}, "barrier_eV": {"r²SCAN+rVV10": 1.76}, "reaction_energy_with_the_by_product_in_the_gas_eV": {"r²SCAN+rVV10": -0.73, "rev-vdW-DF2": -0.54, "optB88-vdW": -0.74, "spread": "0.20 eV (27%)"}, "desorption_barrier_of_the_by_product_eV": {"r²SCAN+rVV10": 0.6, "rev-vdW-DF2": 0.57, "optB88-vdW": 0.63, "spread": "0.06 eV (10%)"}, "vibrations": "estimated", "log10_prefactor_per_second_at_400_C": 12.0}, "note_on_the_rates": "They take the molecule to wait as the bound ion, whose coverage isn't known. An empty site's rate, which is an upper limit, has a log10 of 2.3 at 400 °C in r²SCAN+rVV10.", "log10_rate_of_the_fastest_reaction_per_site_per_second": {"r²SCAN+rVV10": [-1.2, 1.1], "rev-vdW-DF2": [-2.4, 0.5, 0.4], "optB88-vdW": [-2.3, 0.9, 2.0]}, "notes_on_the_results": {"doubts": ["The bound precursor is partly or wholly an ion, with no bond to the face or the layer. Such ions repel, so this binding holds only for about one to a cell, and doesn't show that they would fill the sites. No hybrid checked that transfer of charge, which semilocal functionals tend to overstate."]}}}, "precursor_on_a_layer_with_one_molecule_missing": {"Mo(110)": {"cell": "1.54 nm², with 127 atoms in the slab and its layer, 2×2 k-points and a cutoff of 510 eV", "not_searched": ["No further reaction was searched, since in the learned potential the precursor reacts freely with the face itself."], "whole_molecule": {"held_by": "bonding of its Mo to the face's Mo and bonding of its Cl to the face's Mo", "shortest_distances_Å": {"its Cl to the face's Mo": 2.48, "its Mo to the face's Mo": 2.53}, "height_of_its_Mo_above_the_undisturbed_layer's_highest_heavy_atom_Å": -0.2, "bader_charge_of_the_bound_molecule_e": -2.05, "binding_energy_eV": {"r²SCAN+rVV10": -6.45, "rev-vdW-DF2": -5.9, "optB88-vdW": -5.85, "spread": "0.60 eV (9%)"}, "vibrations": "estimated", "desorption": {"log10_prefactor_per_second_at_400_C": 18.1, "log10_rate_constant_per_second": {"r²SCAN+rVV10": [-42.8, -29.2, -20.6], "rev-vdW-DF2": [-37.5, -25.1, -17.2], "optB88-vdW": [-37.0, -24.7, -16.9], "spread": [5.8, 4.5, 3.7]}}}, "fastest_reaction_by_r²SCAN+rVV10_at_400_C": {"equation": "MoCl₅ → MoCl₄* + Cl*", "doubts": ["Some of these results are doubtful; see the notes after them."], "sort": "scission of its Mo–Cl bond", "reaction_energy_eV": {"r²SCAN+rVV10": -6.49, "rev-vdW-DF2": -5.87, "optB88-vdW": -5.77, "spread": "0.72 eV (11%)"}, "vibrations": "from the clean face and estimated", "notes_on_the_results": {"doubts": ["No barrier was found on the path to its product, so its rate is an upper limit.", "That nothing hinders its way from the gas is the learned potential's finding alone."]}}, "log10_rate_of_the_fastest_reaction_per_site_per_second": {"r²SCAN+rVV10": [4.1, 4.1, 4.0], "rev-vdW-DF2": [4.1, 4.1, 4.0], "optB88-vdW": [4.1, 4.1, 4.0], "spread": [0.0, 0.0, 0.0]}}}, "comparison": {"about": "These are calculated steps on ideal slabs, and no forecast of whether or where a film grows, even where the methods agree. A rule that we built on such steps called 22 of 50 published cases of selective deposition rightly (44%), where always saying “no selectivity” gets 25. What follows comes from the same states as the rates above. The precursor's uptake is how often an empty site gains it for at least a second. Where the bound molecule stays that long, every collision is assumed to count, less any that a calculated saddle before that state turns back. Otherwise it's the collisions times the chance of its likeliest reaction that leaves its central atom there. It has a range where a product can fall back or carry that atom off, or where the whole molecule, if it ignored its neighbours, would fill most sites but leaves within a second, as the further step that uses that state up takes a second or no time. Where r²SCAN+rVV10 has a by-product leave within that second, its calculated exit is the further step, and gives no range. By our own criterion the inhibitor stays where a lone molecule takes the layer's form within 100 s at 100 Pa, and then can't return to the gas within a second. A form that loses an H to a metal, or an acidic one to a bare metallic nitride's N or a metal's adsorbed O (whose hop to the metal is assumed), stays instead unless it's over 0.2 eV uphill in free energy, with that H adsorbed or gone as H₂ at 0.1 Pa, and always where we lack the H's energy. The layer is then taken to be complete, unless heat removes one of its molecules, or takes one over the top of a scission on a metal (other than a β hydrogen's), within a second, which may only thin it, and the precursor then has no rate. Nor has it where a form that wouldn't last crosses such a top, or loses one of two fragments other than H, sooner than it returns to the gas. Otherwise, where no form stays the surface is taken to be clean, though a few molecules may still break there, and where only another form does, whose layer wasn't calculated, the precursor has no rate. A layer is full by our own cut-off on what a further molecule gains, and a missing molecule's site is as it was before the inhibitor came. Further bonds, cross-links and reactions of a molecule's leftover ligands are left out, and only a few sorts of loss were searched. A form that has given off a by-product is assumed not to return, though on a hydroxylated oxide it might, by taking a neighbouring OH's proton.", "the_inhibitor's_fate": {"Mo(110)": {"note": "These leave out its decomposition, which has no calculated rate.", "r²SCAN+rVV10": ["stays unless it decomposes", "stays unless it decomposes", "stays unless it decomposes"], "rev-vdW-DF2": ["stays unless it decomposes", "stays unless it decomposes", "stays unless it decomposes"], "optB88-vdW": ["stays unless it decomposes", "stays unless it decomposes", "stays unless it decomposes"]}, "Si₃N₄": {"r²SCAN+rVV10": ["reacts too slowly to stay", "reacts too slowly to stay", "reacts too slowly to stay"], "rev-vdW-DF2": ["reacts too slowly to stay", "reacts too slowly to stay", "reacts too slowly to stay"], "optB88-vdW": ["reacts too slowly to stay", "reacts too slowly to stay", "reacts too slowly to stay"], "HSE06-D3(BJ)": ["reacts too slowly to stay", "reacts too slowly to stay", "reacts too slowly to stay"], "ωB97M-V": ["reacts too slowly to stay", "reacts too slowly to stay", "reacts too slowly to stay"]}}, "log10_of_the_precursor's_uptake_on_Mo(110)_over_that_on_Si₃N₄": {"without the inhibitor": {"r²SCAN+rVV10": [0.0, 0.1, 0.5], "rev-vdW-DF2": [0.0, 0.5, "0.4 to 1.4"], "optB88-vdW": [0.0, 0.0]}}, "at_400_C": {"the inhibitor": "By r²SCAN+rVV10, on Mo(110) the inhibitor stays unless it decomposes, and on Si₃N₄ it reacts too slowly to stay. On Mo(110) no rate is given for the layer's loss by heat. The film's own surface is like Mo(110), so in this model further doses of the inhibitor would fare on the film as they do there.", "without the inhibitor": "By r²SCAN+rVV10, on Mo(110) the precursor binds by 6.8 eV and stays, and is assumed to be taken up at every collision, which is an upper limit, as any barrier on its way in is left out. On Si₃N₄ the precursor is taken up by reacting (N–H* + MoCl₅ → N–MoCl₄* + HCl), at about 10^4 s⁻¹. On Si₃N₄ that uptake is an empty site's, but most sites hold the whole molecule, and so react at about 10^2 s⁻¹. Its calculated uptake is within tenfold on the two by all 3 methods. It's over 1 s⁻¹ on both by all 3 methods."}}, "run_times": {"about": "Measured hours of all the calculations that this pair draws on, most of which other records share. A card is a GPU.", "programs": ["dft", "dft", "PET-MAD-S 1.6.0", "simple-dftd3 1.7"], "r²SCAN+rVV10": {"core_hours": 972.12, "card_hours": 0.94}, "rev-vdW-DF2": {"core_hours": 100.04}, "optB88-vdW": {"core_hours": 100.44}, "HSE06-D3(BJ)": {"core_hours": 0.14, "card_hours": 0.11}, "ωB97M-V": {"core_hours": 0.26, "card_hours": 0.08}, "searches, and other runs": {"core_hours": 281.36, "card_hours": 0.19}}}